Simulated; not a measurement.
{"formula": "AgZnAl2", "space_group": "R-3m", "property": "surface energy and work function", "of": {"face": "(0 0 0 1)", "terminations": ["Zn, with Al at 2.10 Å beneath it as cut", "Al, with Ag at 2.19 Å beneath it as cut"]}, "method": {"name": "r²SCAN on a slab", "program": "dft", "known_error": "In our r²SCAN tests, work functions were 0.2 eV too low on average and up to 0.7 (37 faces of 16 crystals), and five elements' mean surface energies within 21% of measurement; compounds' are untested."}, "notes": ["The surface stress is rough: in our test on one face of a metal, it went from 0.8 to 1.9 N/m with the mesh and the thickness.", "The cut breaks 40.3 Zn–Al (2.70 Å) bonds per nm², for the two new faces together.", "The slab's two sides differ, so its energy and stress are their means, and any pair of numbers is in the order of the terminations.", "The slab is bare and stoichiometric. A learned potential (PET-OMat) chose its cut and starting positions, from which r²SCAN relaxed it, with its middle held. A reconstruction may have been missed, and no other thickness was tried."], "values": {"mean_surface_energy_J_per_m2": 1.1, "work_function_eV": [4.44, 4.3], "mean_tensile_surface_stress_averaged_over_directions_N_per_m": 4.6, "outer_atoms_move_out_from_slab_middle_A": [{"Zn": 0.14}, {"Al": 0.14}]}, "structure": {"cell": {"a": 2.933, "c": 25.709}, "sites": [["Ag", "3a", 0, 0, 0], ["Zn", "3b", 0, 0, 0.5], ["Al", "6c", 0, 0, 0.2482]], "relaxed_in": "r²SCAN", "starting_structure": "a calculated one from the Alexandria database", "slab": {"atoms": 8, "thickness_A": 17.1, "surface_cell": {"a": 2.93, "b": 2.93, "gamma": 120.0}}}, "ground_state": {"method": "r²SCAN", "program": "dft", "energy_above_hull_meV_per_atom": 28, "magnetic_order": "none"}, "notes_on_the_results": {"notes": ["Another cut of this face gives 1.1 J/m², as the mean of its two sides."]}, "run_times": {"this_property": ["The learned potential PET-OMat, first guess at the structure, which DFT may not use (4 atoms): 12 s on 4 vCPUs (AMD EPYC).", "The learned potential PET-OMat, screening and relaxations of candidate slabs, 3 runs (at most 112 atoms): from 19 s (1 face) to 2.2 min (13 faces) on 16 vCPUs, summing to 3.0 min.", "r²SCAN relaxation in a fixed cell (28 atoms, 52 k-points, cell with vacuum, 5 steps): 4 s on one H100 GPU.", "r²SCAN relaxation in a fixed cell, 2 runs (8 atoms, 169 k-points, cell with vacuum): 20 s (4 steps) and 42 s (5 steps) on 4 vCPUs (Intel Xeon).", "r²SCAN relaxation in a fixed cell, 2 runs (cell with vacuum): 32 s (24 atoms, 65 k-points, 4 steps) and 50 s (48 atoms, 35 k-points, 5 steps) on 16 vCPUs (AMD EPYC).", "r²SCAN single point (28 atoms, 114 k-points, cell with vacuum): 3 s on one H100 GPU.", "r²SCAN single point, 5 runs: from 19 s (8 atoms, 361 k-points, cell with vacuum) to 2.1 min (4 atoms, 3,458 k-points) on 4 vCPUs (Intel Xeon), summing to 4.3 min.", "r²SCAN single point, 3 runs: from 25 s (8 atoms, 1,820 k-points) to 2.0 min (24 atoms, 133 k-points, cell with vacuum) on 16 vCPUs, summing to 3.8 min.", "Together these used 2.6 vCPU-hours and 7 s of an H100.", "These runs were for 5 cuts of its faces together."]}}